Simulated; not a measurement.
{"formula": "YInTe3", "space_group": "Ama2", "property": "electric field gradients and quadrupole couplings", "method": {"name": "r²SCAN+rVV10", "program": "dft", "known_error": "In our tests on 74 crystals, 83 quadrupole couplings of various elements lay typically 10% from the measured ones, and within 25% four times in five, though small ones can be far off."}, "notes": ["The gradients are for atoms at rest. Vzz is the tensor's principal value of largest size. A coupling is the size of eQVzz/h, for the isotope's tabulated quadrupole moment Q (Stone, IAEA, INDC(NDS)-0833, 2021). A site's number counts its element's sites in the structure's order.", "Spin–orbit coupling is left out, which can move the gradients at and beside In and Te. In our tests it moved some heavy elements' by next to nothing, and Bi's in Bi₂Se₃ by over half.", "The remaining notes are on the crystal's structure and ground state.", "Without spin–orbit coupling, a narrow gap in r²SCAN+rVV10 of a compound of Sb, Te, Hg or Tl can be too wide as well as too narrow.", "With spin–orbit coupling a gap in r²SCAN+rVV10 is usually too narrow, so it needn't be nearer the real one than the gap without."], "caution": "Some of these results are doubtful; see the notes after them.", "structure": {"cell": {"a": 4.418, "b": 23.582, "c": 7.241}, "sites": [["Y", "4b", 0.25, 0.1684, 0], ["In", "4b", 0.25, 0.3759, 0.0702], ["Te", "4b", 0.25, 0.0679, 0.7297], ["Te", "4b", 0.25, 0.2709, 0.2661], ["Te", "4b", 0.25, 0.3966, 0.6966]], "relaxed_in": "r²SCAN+rVV10", "starting_structure": "a calculated one from the Alexandria database"}, "values": {"sites": {"Y": {"Vzz_1e21_V_per_m2": -1.55, "asymmetry": 0.87}, "In": {"Vzz_1e21_V_per_m2": 4.8, "asymmetry": 0.97, "isotope": "115In", "quadrupole_coupling_size_MHz": 89.6, "highest_NQR_line_MHz": 13.7}, "Te1": {"Vzz_1e21_V_per_m2": -31.9, "asymmetry": 0.53}, "Te2": {"Vzz_1e21_V_per_m2": 25.7, "asymmetry": 0.28}, "Te3": {"Vzz_1e21_V_per_m2": 39.2, "asymmetry": 0.01}}}, "ground_state": {"method": "r²SCAN+rVV10", "program": "dft", "energy_above_hull_meV_per_atom": 41, "magnetic_order": "none"}, "notes_on_the_results": {"notes": ["By Löwdin's projections, In's p orbital along the axis of Vzz holds 0.55 electrons, and the two across it 0.60 each on average. These counts move charge from anions to cations, so they compare only between sites with like neighbours, and to about 0.03 electron. In our tests an imbalance of under 0.2 electron followed the gradient poorly.", "Where the asymmetry is near 1, Vzz's sign and axis say little."]}, "run_times": {"this_property": ["r²SCAN+rVV10 single point with electric field gradients (10 atoms, 112 k-points): 43 s on 4 vCPUs (AMD EPYC).", "r²SCAN+rVV10 single point (10 atoms, 112 k-points): 53 s on 4 vCPUs (AMD EPYC).", "Together these used 6.4 vCPU-minutes."]}}